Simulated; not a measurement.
{"material": "amorphous Hf₆₂Al₂₄La₁₄ oxide", "family": "amorphous high-κ oxides", "design": {"base": "Hf", "second": "La", "second_percent": 14, "third": "Al", "third_percent": 24, "fourth": null, "fourth_percent": 0, "nitrogen": 0}, "nominal_atomic_percent": {"Al": 8.54, "Hf": 22.06, "La": 4.98, "O": 64.41}, "method": "The learned potential PET-MAD-S 1.6 cooled 6 melts of about 101 atoms (starting temperature 4200 to 4500 K) at 93 to 99 K/ps, with its pressure corrected to DFT's, to 45% of their starting temperature, and then to 300 K in a few ps. r²SCAN+rVV10 then relaxed each glass's atoms and volume at 0 K. Springs kept the hot anions from pairing. So fast a quench leaves more disorder than a real glass has, and the composition may really crystallise or unmix. VASP then calculated the cells in r²SCAN+rVV10 at one k-point, without spin. A cell counts as relaxed if no force is over 0.15 eV/Å. A learned potential proposes how the ions follow a strain or a field, and directions in which it slides are pinned. That can leave one cell's modulus a fifth too high. The moduli are Voigt's averages, an upper bound. Neighbours are counted within 1.32 times the cation's usual distance to its three nearest anions, and their means are over the cations. The mean bond length averages each kind of bond's median. The formation energy is from the elements' crystals and molecules, whose runs had their own cutoff and k-meshes, with no correction. The electrons' responses are plain r²SCAN's. The spectrum is of independent electrons on a finer mesh, with the empty bands raised by HSE06's shift. Tauc's line is fitted where α is 30,000 to 200,000 per cm, and no gap is given where it ends well below the cells' lowest transitions. The index is at 633 nm, from ε∞ in a finite field, with that spectrum's dispersion.", "check_against_measurements": {"summary": "Against measurements on dense films and bulk glasses of oxides and oxynitrides, this method's mean error, and its root-mean-square error in a change, were: density 1% low and 5% (45 cases); Young's modulus 18% low and 21% (29 cases); index 1% high and 3% (34 cases); dielectric constant κ 3% low and 37% (76 cases); Tauc gap 13% low and 23% (31 cases, and 1 with no value). Over amorphous materials of all sorts, they were 1% high and 2% for 50 bond lengths, and 1% high and 13% for 53 coordination numbers. No formation energy or thermal conductivity was compared.", "properties": {"density": {"bar": "met", "least_change_taken_as_resolved": "12%"}, "Young's modulus": {"bar": "missed, with an error in a change of 21% (23% among films), against a bar of 11% and 64% for predicting no change", "least_change_taken_as_resolved": "26%"}, "refractive index": {"bar": "missed, with an error in a change of 4.1% among films, against a bar of 3.5% and 19% for predicting no change", "least_change_taken_as_resolved": "7%"}, "dielectric constant κ": {"bar": "missed, with an error in a change of 37% (45% among films), against a bar of 15% and 90% for predicting no change", "least_change_taken_as_resolved": "57%"}, "Tauc gap": {"bar": "missed, with an error in a change of 23%, against a bar of 9% and 39% for predicting no change", "least_change_taken_as_resolved": "26%"}, "mean bond length": {"bar": "missed, with an error in a change of 2.7% among films, against a bar of 2% and 22% for predicting no change", "least_change_taken_as_resolved": "4%"}, "mean coordination number": {"bar": "missed, with an error in a change of 13% (15% among films), against a bar of 10% and 69% for predicting no change", "least_change_taken_as_resolved": "17%"}}}, "density_g_per_cm3": {"mean": 7.86, "standard_error": 0.058, "cells": 6}, "youngs_modulus_gpa": {"mean": 138.7, "standard_error": 3.949, "cells": 6}, "refractive_index": {"mean": 2.013, "standard_error": 0.008, "cells": 4}, "static_dielectric_constant": {"mean": 19.042, "standard_error": 0.882, "cells": 4}, "tauc_gap_ev": {"mean": 5.668, "standard_error": 0.018, "cells": 4}, "mean_coordination": {"mean": 6.149, "standard_error": 0.056, "cells": 6}, "mean_bond_length_angstrom": {"mean": 2.13, "standard_error": 0.007, "cells": 6}, "formation_energy_ev_per_atom": {"mean": -3.642, "standard_error": 0.006, "cells": 6}, "reuss_lower_bound_on_youngs_modulus_gpa": 130.95, "neighbours": {"Al": {"O": {"number": 4.558, "median_distance_angstrom": 1.799}}, "Hf": {"O": {"number": 6.353, "median_distance_angstrom": 2.106}}, "La": {"O": {"number": 8.0, "median_distance_angstrom": 2.54}}, "O": {"Al": {"number": 0.609, "median_distance_angstrom": 1.799}, "Hf": {"number": 2.172, "median_distance_angstrom": 2.106}, "La": {"number": 0.617, "median_distance_angstrom": 2.54}}}, "spectrum": {"note": "Near and below the gap it includes the defect states that so fast a quench leaves.", "photon_energy_ev": [4.7, 5.2, 5.7, 6.2, 6.7, 7.2, 7.7, 8.2, 8.7], "epsilon_2": [0.0, 0.0, 0.024, 0.393, 1.422, 2.817, 3.957, 4.536, 4.816]}, "notes_on_the_results": {"remarks": ["HSE06's highest filled and lowest empty levels at Γ, which may be a defect's, lie 5.63, 5.64, 5.64, 5.48 eV apart in the cells. It puts the six levels on each side of the gap 1.15 eV further apart, on average, than r²SCAN does.", "Tauc's line is fitted to the cells' mean r²SCAN spectrum of independent electrons, raised by that much, where α is 30,000 to 200,000 cm⁻¹. α first reaches 10,000 cm⁻¹ at 5.85 eV and 100,000 cm⁻¹ at 6.45 eV.", "The cells' own indices are 1.992, 2.019, 2.010, 2.030, and those cells' mean density is 7.860 g/cm³."]}, "run_times": ["melt and quench on the learned potential PET-MAD-S 1.6 (with VASP's single points, to correct its pressure), 6 runs (96 to 104 atoms): 3,396 to 7,679 s each on 4 vCPUs (AMD EPYC, Intel Xeon).", "r²SCAN+rVV10 relaxation in VASP, 6 runs (96 to 104 atoms): 369 to 1,918 s each on 16 vCPUs (AMD EPYC, Intel Xeon).", "r²SCAN response to a field in VASP, 4 runs (96 to 104 atoms): 1,145 to 2,404 s each on 16 vCPUs (AMD EPYC, Intel Xeon).", "r²SCAN+rVV10 force constants in VASP, 4 runs (96 to 104 atoms): 622 to 1,800 s each on 16 vCPUs (AMD EPYC, Intel Xeon).", "r²SCAN+rVV10 elastic constants in VASP, 6 runs (96 to 104 atoms): 1,087 to 6,030 s each on 16 vCPUs (AMD EPYC).", "HSE06 levels in VASP, 4 runs (96 to 104 atoms): 297 to 467 s each on 16 vCPUs (AMD EPYC).", "r²SCAN optical spectrum in VASP, 4 runs (96 to 104 atoms): 729 to 2,515 s each on 16 vCPUs (AMD EPYC, Intel Xeon)."]}